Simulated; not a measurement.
{"formula": "TlH5P2O8", "space_group": "C2/c", "property": "relaxed structure and formation energy", "method": {"name": "r²SCAN", "program": "our DFT code", "known_error": "On oxides and halides in our tests, it missed measured formation enthalpies by 0.07 eV per atom and volumes by 1% on average. Its competing phases and elements may have used any of our builds. Put on one zero, their energies agreed within 0.13 meV per atom in nine of ten, but about one magnetic run in fifty ended in another state."}, "notes": ["The values with spin–orbit coupling rest on a further run, with no atom moved. All the others leave it out. In our tests on six compounds, our DFT code and VASP differed by 0.01 eV per atom on average in the coupling's effect on the formation energy.", "The hull is built from a list of measured and predicted phases of these elements, in the same method. Most of those were relaxed by a learned potential and then loosely by DFT, which in a few left the potential's cell as it was.", "Without spin–orbit coupling, which lowers free atoms of Tl, Pb, Bi and Po, the cohesive energy is too high.", "The formation energy leaves out zero-point energy, which matters with so much hydrogen.", "A label such as H1 counts that element's sites, in the structure's order.", "The formation energy is relative to hcp Tl, H₂ molecules, black P (measured enthalpies usually start from red P or else from white P, which lies higher) and O₂ molecules.", "Our list of phases has no other structure of this formula, so none was compared.", "The gap in r²SCAN is typically 20 to 30% too narrow, by our tests.", "With spin–orbit coupling a gap in r²SCAN is usually too narrow, so it needn't be nearer the real one than the gap without."], "caution": "Some of these results are doubtful; see the notes after them.", "structure": {"cell": {"a": 10.198, "b": 7.78, "c": 9.594, "beta": 102.09}, "sites": [["Tl", "4a", 0, 0, 0], ["H", "4e", 0, 0.3015, 0.25], ["H", "8f", 0.1598, 0.4578, 0.4806], ["H", "8f", 0.1812, 0.268, 0.8228], ["P", "8f", 0.1831, 0.4434, 0.1965], ["O", "8f", 0.0801, 0.2979, 0.1752], ["O", "8f", 0.1516, 0.4164, 0.5773], ["O", "8f", 0.1787, 0.1371, 0.8173], ["O", "8f", 0.1922, 0.4631, 0.8364]], "relaxed_in": "r²SCAN", "before_relaxation": {"source": "a measured one from the Crystallography Open Database", "space_group": "C2/c", "cell": {"a": 10.307, "b": 7.748, "c": 9.609, "beta": 100.8}, "sites": [["Tl", "4a", 0, 0, 0], ["H", "4e", 0, 0.3, 0.25], ["H", "8f", 0.1667, 0.461, 0.483], ["H", "8f", 0.185, 0.266, 0.826], ["P", "8f", 0.1835, 0.4438, 0.1937], ["O", "8f", 0.0802, 0.3004, 0.172], ["O", "8f", 0.1539, 0.4148, 0.5762], ["O", "8f", 0.1815, 0.1368, 0.8216], ["O", "8f", 0.1912, 0.4631, 0.8319]]}}, "values": {"formation_energy_eV_per_atom": -1.644, "energy_above_hull_meV_per_atom": 0, "cohesive_energy_eV_per_atom": 4.35, "band_gap_eV": 5.77, "gap_is_direct": true, "least_direct_gap_eV": 5.77, "density_g_per_cm3": 3.56, "volume_Å3_per_atom": 11.63, "magnetic_order": "none", "formation_energy_with_spin_orbit_eV_per_atom": -1.631, "band_gap_with_spin_orbit_eV": 5.32, "least_direct_gap_with_spin_orbit_eV": 5.32, "dimensions_of_bonding": 3, "is_polar": false, "nearest_neighbours_Å": {"H–O": 1.0, "P–O": 1.51, "Tl–O": 2.88}, "neighbours": {"Tl": "8 O at 2.88 to 3.38 Å [2 more O at 3.60 Å]", "H1": "2 O at 1.19 Å (177° apart)", "H2 and H3": "1 O at 1.00 to 1.02 Å, facing 1 O at 1.53 to 1.61 Å (O–H···O 172 to 177°)", "P": "4 O at 1.51 to 1.57 Å", "O1": "1 H at 1.19 Å, 1 P at 1.53 Å and 1 Tl at 2.88 Å (P–O–Tl 141°)", "O2": "1 H at 1.00 Å and 1 P at 1.56 Å", "O3": "1 H at 1.02 Å, 1 P at 1.57 Å and 2 Tl at 2.98 and 3.38 Å", "O4": "1 P at 1.51 Å and 1 Tl at 3.21 Å (P–O–Tl 105°)"}, "lowest_mixture_of_other_formulas": [{"formula": "H3PO4", "space_group": "P2_1/c", "share_of_atoms": 0.5, "formation_energy_eV_per_atom": -1.61, "structure_is_from": "the Materials Project"}, {"formula": "TlH2PO4", "space_group": "P2_1/c", "share_of_atoms": 0.5, "formation_energy_eV_per_atom": -1.667, "structure_is_from": "the Materials Project"}], "energy_above_that_mixture_meV_per_atom": -6}, "measured": ["Measured at an unlisted temperature: a = 10.307 Å, b = 7.748 Å, c = 9.609 Å and β = 100.80° (Oddon et al., Acta Crystallographica B 34, 3510, 1978; COD 2107412). The relaxed volume is 1.3% smaller. In the measured cell, the relaxed fractional coordinates put every atom within 0.08 Å of its measured place.", "Measured: volume 11.78 Å³/atom (diffraction)."], "notes_on_the_results": {"notes": ["A learned potential took the relaxation's first steps, and DFT finished it. Its relaxation looked for no distortion of lower symmetry, except any that an order of spins or orbitals brings. A separate calculation of its harmonic phonons, in the same method, gave an imaginary mode. That may mean that the crystal would distort at 0 K. These values are for the structure as given.", "Through its 8 O, Tl shares edges with 2 Tl and 2 P, and corners with 4 P. Through its 4 O, P shares an edge with 1 Tl, and corners with 2 Tl.", "The relaxed crystal is itself among the listed phases, one from the Materials Project, and the Materials Project or the COD lists a sample in its space group.", "No moments survive from a start with parallel spins.", "The band gap is direct, at Γ."]}, "run_times": {"relaxation_and_ground_state": ["The learned potential PET-MAD, first guess at the structure, which DFT may not use (32 atoms): 14 s on 4 vCPUs (AMD EPYC).", "Our DFT code, r²SCAN single point (32 atoms, 30 k-points, spin-polarised): 8 s on 16 vCPUs (AMD EPYC).", "Our DFT code, r²SCAN single point (32 atoms, 18 k-points): 11 s on 4 vCPUs (AMD EPYC).", "Our DFT code, r²SCAN relaxation, 2 runs (32 atoms): 13 s (108 k-points, 2 steps) and 15 s (30 k-points, 10 steps) on 16 vCPUs (AMD EPYC).", "Our DFT code, r²SCAN single point with band energies (32 atoms, 30 k-points, bands at 66 k-points): 15 s on 16 vCPUs (AMD EPYC).", "Our DFT code, r²SCAN single point with band energies (32 atoms, 30 k-points, bands at 5 k-points): 12 s on 4 vCPUs (AMD EPYC).", "Our DFT code, r²SCAN+SOC single point with band energies, 2 runs (32 atoms, 18 k-points): 17 s (bands at 10 k-points) and 23 s (with a search for the band edges over many further k-points) on 16 vCPUs (AMD EPYC).", "Together these used 27 vCPU-minutes."]}}